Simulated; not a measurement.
{"formula": "SrSnSiS4", "space_group": "P2_1/m", "property": "relaxed structure and formation energy", "method": {"name": "r²SCAN", "program": "dft", "known_error": "On compounds other than oxides and halides in our tests, it missed measured formation enthalpies by 0.06 eV per atom and volumes by 1.6% on average. Its competing phases and elements may have used any of our builds. Put on one zero, their energies agreed within 0.13 meV per atom in nine of ten, but about one magnetic run in fifty ended in another state."}, "notes": ["A learned potential took the relaxation's first steps, and DFT finished it. No distortion of lower symmetry was looked for, except any that an order of spins or orbitals brings, so the crystal may be unstable against one.", "The values with spin–orbit coupling rest on a further run, with no atom moved. All the others leave it out.", "The hull is built from a list of measured and predicted phases of these elements, in the same method. Most of those were relaxed by a learned potential and then loosely by DFT, which in a few left the potential's cell as it was.", "A label such as S1 counts that element's sites, in the structure's order.", "Our list of phases has no other structure of this formula, so none was compared.", "The gap in r²SCAN is typically 20 to 30% too narrow, by our tests."], "structure": {"cell": {"a": 6.546, "b": 6.534, "c": 8.404, "beta": 107.64}, "sites": [["Sr", "2e", 0.2242, 0.25, 0.0427], ["Sn", "2e", 0.2343, 0.25, 0.5496], ["Si", "2e", 0.7807, 0.25, 0.2152], ["S", "2e", 0.5725, 0.25, 0.3601], ["S", "2e", 0.6455, 0.25, 0.9542], ["S", "4f", -0.0033, -0.0004, 0.7177]], "relaxed_in": "r²SCAN", "before_relaxation": {"source": "a calculated one from the Alexandria database", "space_group": "P2_1/m", "cell": {"a": 6.656, "b": 6.549, "c": 8.367, "beta": 107.5}, "sites": [["Sr", "2e", 0.231, 0.25, 0.0481], ["Sn", "2e", 0.2323, 0.25, 0.5522], ["Si", "2e", 0.7772, 0.25, 0.2126], ["S", "2e", 0.5774, 0.25, 0.3651], ["S", "2e", 0.6367, 0.25, 0.9499], ["S", "4f", 0.0025, 0.0004, 0.7231]]}}, "values": {"formation_energy_eV_per_atom": -1.171, "energy_above_hull_meV_per_atom": 44, "cohesive_energy_eV_per_atom": 4.25, "band_gap_eV": 2.31, "gap_is_direct": false, "least_direct_gap_eV": 2.49, "density_g_per_cm3": 3.52, "volume_Å3_per_atom": 24.47, "magnetic_order": "none", "formation_energy_with_spin_orbit_eV_per_atom": -1.167, "band_gap_with_spin_orbit_eV": 2.28, "least_direct_gap_with_spin_orbit_eV": 2.46, "dimensions_of_bonding": 3, "is_polar": false, "nearest_neighbours_Å": {"Si–S": 2.08, "Sn–S": 2.82, "Sr–S": 2.94}, "neighbours": {"Sr": "9 S at 2.94 to 3.63 Å and 2 Si at 3.49 and 3.62 Å", "Sn": "5 S (2 at 2.82, 2 at 2.90 and 1 at 3.09 Å) [2 more S at 3.50 Å]", "Si": "4 S (1 at 2.08, 1 at 2.10 and 2 at 2.15 Å) [SiS₄ tetrahedron, angles 99 to 118°]", "S1": "1 Si at 2.08 Å, 1 Sr at 2.94 Å and 1 Sn at 3.09 Å", "S2": "1 Si at 2.10 Å and 4 Sr (1 at 3.07, 2 at 3.37 and 1 at 3.63 Å)", "S3": "1 Si at 2.15 Å, 2 Sn at 2.82 and 2.90 Å and 2 Sr at 3.14 and 3.25 Å"}, "shortest_distances_of_other_pairs_Å": {"Sn–Si": 3.41}, "lowest_mixture_of_other_formulas": [{"formula": "Sr2SiS4", "space_group": "P2_1/m", "share_of_atoms": 0.5, "formation_energy_eV_per_atom": -1.819, "structure_is_from": "the Materials Project"}, {"formula": "Sn2SiS4", "space_group": "P2_1/c", "share_of_atoms": 0.5, "formation_energy_eV_per_atom": -0.612, "structure_is_by_analogy": true}], "energy_above_that_mixture_meV_per_atom": 44}, "notes_on_the_results": {"notes": ["Through its 9 S, Sr shares faces with 2 Sr, 1 Sn and 1 Si, edges with 2 Sr, 1 Sn and 3 Si, and corners with 4 Sr and 4 Sn. Through its 5 S, Sn shares a face with 1 Sr, edges with 1 Sr, 2 Sn and 1 Si, and corners with 4 Sr and 3 Si. Through its 4 S, Si shares a face with 1 Sr, edges with 3 Sr and 1 Sn, and corners with 3 Sn.", "The formation energy is relative to fcc Sr (ferromagnetic in r²SCAN, unlike the real metal; the moments lower that metal by about 8 meV per Sr atom), grey Sn, diamond Si and orthorhombic S₈.", "No moments survive from a start with parallel spins.", "The band gap is indirect, from a point near k = (0.02, 0.4, 0.48) to Γ. The least direct gap lies at Γ. Here k is in the reciprocal axes of the conventional cell."]}, "run_times": {"relaxation_and_ground_state": ["The learned potential PET-MAD, first guess at the structure, which DFT may not use (14 atoms): 14 s on 4 vCPUs (AMD EPYC).", "r²SCAN single point, 2 runs (14 atoms): 7 s (3×3×3 k-mesh) and 20 s (30 k-points, spin-polarised) on 4 vCPUs (AMD EPYC).", "r²SCAN relaxation, 3 runs (14 atoms): from 10 s to 11 s (both of those: 30 k-points, 7 steps) on 16 vCPUs (AMD EPYC), summing to 31 s.", "r²SCAN single point with band energies (14 atoms, 30 k-points, bands at 76 k-points): 12 s on 16 vCPUs (AMD EPYC).", "r²SCAN single point with band energies, 2 runs (14 atoms, 30 k-points): 14 s (bands at 25 k-points) and 15 s (bands at 32 k-points) on 4 vCPUs (AMD EPYC).", "r²SCAN+SOC single point with band energies (14 atoms, 3×3×3 k-mesh, bands at 14 k-points): 18 s on 16 vCPUs (AMD EPYC).", "Together these used 21 vCPU-minutes."]}}